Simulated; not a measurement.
{"formula": "AgInS2", "space_group": "I-42d", "property": "point defect", "of": {"defect": "interstitial Ag"}, "method": {"name": "r²SCAN supercell at one k-point, searched from several starting structures in PBEsol, corrected for its size, and set against HSE06's band edges, with the energies of the states that are stable or nearly so from a larger supercell of 96 atoms", "program": "VASP 6.6.1, with our DFT code for the band edges and the permittivity, and pydefect 0.10.1 for the correction", "known_error": "This sort of defect wasn't checked systematically, but donors' levels deeper than 0.1 eV were 0.4 eV from measured ones on average, and anion vacancies' 0.6 eV; formation energies were 0.5 eV off for Schottky and Frenkel pairs, nearly all in halides, and a like calculation of neutral oxygen vacancies was 0.8 eV off; those tests had no larger supercell."}, "notes": ["Charges from +3 to −1 were calculated, in a supercell of 48 atoms whose images lie 10.9 Å apart. There, at one mean-value k-point, away from Γ, VASP relaxed 17 defect structures with PBEsol, and then, with r²SCAN, the best at each charge that the defect held. A relaxation stops, often at its first step in the second functional, once it is predicted to gain under 4 meV more in the first or 8 meV in the second, and that gain is counted. One that runs out of steps may have up to 50 meV left. The size correction (after Kumagai and Oba) uses a static permittivity of 9.5 to 10.1 by axis.", "Where Ag has a partly filled d or f shell, its levels are less sure, since r²SCAN misplaces such a shell.", "Only its likeliest places were calculated, so a lower one may have been missed. Only the nearest neighbours are listed, so longer bonds may be left out.", "The remaining notes are on the crystal's structure and ground state.", "r²SCAN puts Cu's and Ag's filled d levels too high, so such a compound's gap is typically 0.6 to 1.1 eV too narrow, and can close."], "values": {"host_band_gap_eV": 1.47, "stable_charges": [1, 0], "transition_levels": [{"charges": "+1/0", "above_valence_band_eV": 1.44, "below_conduction_band_eV": 0.02, "kind": "shallow donor"}], "formation_energy_with_fermi_level_at_valence_band_top_eV": {"+1": -0.11, "0": 1.33}, "formation_energy_with_fermi_level_in_mid_gap_eV": 0.62, "growth_for_these_energies": {"favours_the_defect": "most", "chemical_potentials_from_elements_at_0_K_eV": {"Ag": 0.0}, "in_equilibrium_with": ["elemental Ag"]}, "opposite_growth": {"chemical_potentials_from_elements_at_0_K_eV": {"Ag": -0.34}, "in_equilibrium_with": ["elemental S", "solid AgIn₅S₈ from the Materials Project"], "adds_to_formation_energy_eV": 0.34}}, "structure": {"cell": {"a": 5.897, "c": 11.328}, "sites": [["Ag", "4a", 0, 0, 0], ["In", "4b", 0, 0, 0.5], ["S", "8d", 0.2618, 0.25, 0.125]], "relaxed_in": "r²SCAN", "starting_structure": "a measured one from the Crystallography Open Database"}, "ground_state": {"method": "r²SCAN", "program": "our DFT code", "energy_above_hull_meV_per_atom": 0, "magnetic_order": "none"}, "notes_on_the_results": {"notes": ["Aligned by the mean electrostatic potential, HSE06's valence-band top lies 0.47 eV below r²SCAN's, and its conduction-band bottom 0.18 eV above r²SCAN's, whose gap is 0.81 eV with the supercell's settings. Unless it is said below, a deep level stays put while those edges move, so its depth changes by that edge's shift.", "With r²SCAN, VASP also relaxed the states that are stable or nearly so in a larger supercell, of 96 atoms whose images lie 13.7 Å apart, and corrected them likewise. That changed their energies by −0.03 eV at +1. The results include those changes, while the structures and any other state's energy are the first cell's. Counting from the valence-band top, the first cell alone gave (+1/0) shallow, about 0.022 eV from the conduction-band bottom by a hydrogen-like model.", "The level (+1/0) is shallow: no deeper state of its electron was found by a search that began in PBEsol, and a hydrogen-like model with a calculated band mass of 0.15 free-electron masses binds it by roughly 0.022 eV.", "At a charge of +1, it has 2 S at 2.35 Å and 1 Ag at 2.76 Å, and one Ag atom has moved 1.4 Å away from it.", "With the Fermi level less than 0.11 eV above the valence-band top its energy is below zero, so it would form until it had pushed the Fermi level back."]}, "run_times": {"this_property": ["Our DFT code, r²SCAN single point (8 atoms, 75 k-points): 8 s on 4 vCPUs (Intel Xeon).", "Our DFT code, HSE06 single point with band energies (8 atoms, 75 k-points, bands at 2 k-points): 42 s on 16 vCPUs (AMD EPYC).", "Our DFT code, r²SCAN single point with band energies (8 atoms, 5×5×5 k-mesh, bands at 4 k-points): 10 s on 4 vCPUs (AMD EPYC).", "Our DFT code, r²SCAN DFPT Γ-point phonons, permittivity and Born charges with their ground state (8 atoms, 147 k-points, further k-points of its own for the field's response): 46 s on 16 vCPUs (Intel Xeon).", "pydefect, finite-size charge corrections, 17 runs: 1 to 3 s each on 4 vCPUs, summing to 34 s.", "Its runs, timed or not, include those on the perfect crystal, and any on an element, but not those behind its hull of competing phases."]}}